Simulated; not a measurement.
{"formula": "ZrMo2", "space_group": "Fd-3m", "property": "vacancy", "of": {"defect": "Zr vacancy", "ends_as": "Mo on Zr's site beside a vacancy of Mo", "charge": 0}, "method": {"name": "r²SCAN supercell, relaxed in a fixed cell", "program": "dft", "known_error": "In 25 pure metals the vacancy's energy was 0.3 eV from the measured one on average and up to 1.1 eV off; no alloy or metallic compound was checked, and of magnetic compounds only two oxides, whose O vacancies were 0.3 and 0.9 eV too high."}, "notes": ["It is in a supercell of 48 atoms that repeats every 10.7 Å.", "In the compound the chemical potential of Zr is at most its element's, and wherever it is lower, the vacancy costs less by as much."], "caution": "Some of these results are doubtful; see the notes after them.", "structure": {"origin_choice": 2, "cell": {"a": 7.597}, "sites": [["Zr", "8a", 0.125, 0.125, 0.125], ["Mo", "16d", 0.5, 0.5, 0.5]], "relaxed_in": "r²SCAN", "starting_structure": "a measured one from the Crystallography Open Database"}, "values": {"formation_energy_with_its_atom_put_in_its_element_eV": 4.9, "the_same_with_no_atom_moved_eV": 5.77, "element_as": "ω-Zr (space group P6/mmm, lower in r²SCAN than its usual form)", "change_of_net_moment_muB": 0.0}, "ground_state": {"method": "r²SCAN", "program": "dft", "energy_above_hull_meV_per_atom": 0, "magnetic_order": "none"}, "notes_on_the_results": {"notes": ["The energy with no atom moved is rough, since it adds the gain by relaxing as found on the relaxation's coarser k-points.", "Relaxing moves the nearest atoms: 12 Mo by 0.02 to 3.03 Å inwards; 4 Zr by 0.02 Å inwards. One Mo atom moves into the empty site and leaves its own, so the defect is an antisite beside a vacancy of Mo. The distances that shorten by 0.4 Å or more, to under 3.6 Å, are 1 Mo–Zr from 6.23 to 3.18 Å, 1 Mo–Zr from 4.93 to 3.24 Å, 2 Mo–Mo from 6.01 to 3.03 Å, 2 Mo–Mo from 5.37 to 3.08 Å and 4 Mo–Mo from 4.65 to 3.10 Å.", "A learned potential (PET-OMat) gave DFT its first guess, and found no other low minimum by pushing the atoms around this vacancy. The potential also relaxed nearby atoms of other elements into the empty site. Only its lowest result was a further starting structure for DFT, with one Mo moved in from 3.1 Å away. That led to the lowest form. A form with the site still empty could persist behind a barrier, which wasn't calculated. Such a search can miss a still lower form. Also relaxed: the same site from its first guess, 0.84 eV higher (its largest move is Mo's 0.02 Å).", "The remaining notes are on the crystal's structure and ground state.", "Learned potentials relaxed some other structures of this formula and put them higher, and DFT didn't calculate them, so one may still be lower."]}, "run_times": {"this_property": ["The learned potential PET-OMat, relaxations of a supercell with a vacancy (47 atoms, 1 defect position): 23 s on 16 vCPUs (Intel Xeon).", "r²SCAN relaxation in a fixed cell (47 atoms, 16 k-points, 4 steps): 11 s on 16 vCPUs (AMD EPYC).", "r²SCAN single point, 3 runs (47 atoms): from 18 s (16 k-points, spin-polarised) to 43 s (6×6×6 k-mesh) on 16 vCPUs (AMD EPYC), summing to 80 s.", "r²SCAN single point, 3 runs: from 5 s (6 atoms, 128 k-points) to 24 s (47 atoms, 16 k-points) on 4 vCPUs (AMD EPYC), summing to 40 s.", "r²SCAN relaxation in a fixed cell, 2 runs (16 k-points): 94 s (48 atoms, 4 steps) and 7.7 min (47 atoms, 5 steps) on 4 vCPUs (Intel Xeon).", "r²SCAN single point, 2 runs (47 atoms, 16 k-points, spin-polarised): 3.8 to 15 min each on 4 vCPUs (Intel Xeon).", "r²SCAN single point (47 atoms, 6×6×6 k-mesh): 2.7 min on 16 vCPUs (Intel Xeon).", "Together these used 3.1 vCPU-hours.", "Its runs, timed or not, include those on the perfect crystal, but not any shared ones behind its element's energy.", "Besides those, the learned potential PET-OMat, relaxations with an atom of another element moved into the empty site: 5 min on 16 vCPUs (AMD EPYC), for 64 vacancies at once."]}}